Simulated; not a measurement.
{"formula": "Cs2CdZn2S4", "space_group": "C2/m", "property": "band gap", "method": {"name": "HSE06, without phonons or spin–orbit coupling, but for the values that name the coupling", "program": "dft", "known_error": "In our tests on 150 semiconductors to which it gave 1 to 4 eV, HSE06 missed the measured gap by 0.3 eV on average, and was up to about 1 eV too narrow in ionic ones."}, "notes": ["Coordinates of k are in the reciprocal axes of the conventional cell."], "structure": {"cell": {"a": 15.699, "b": 3.914, "c": 7.828, "beta": 107.67}, "sites": [["Cs", "4i", 0.1278, 0, 0.5328], ["Cd", "2a", 0, 0, 0], ["Zn", "4i", 0.3279, 0, 0.0184], ["S", "4i", 0.2091, 0, 0.1606], ["S", "4i", 0.472, 0, 0.2076]], "relaxed_in": "r²SCAN+rVV10", "starting_structure": "a calculated one from the Alexandria database"}, "values": {"band_gap_eV": 3.13, "gap_type": "indirect", "valence_top_at": "zone-boundary point k = (1, 0, −0.5)", "conduction_bottom_at": "Γ", "least_direct_gap_eV": 3.18, "least_direct_gap_at": "Γ", "band_gap_with_spin_orbit_eV": 3.13}, "ground_state": {"method": "r²SCAN+rVV10", "program": "dft", "energy_above_hull_meV_per_atom": 28, "band_gap_eV": 2.63, "magnetic_order": "none"}, "notes_on_the_results": {"notes": ["Spin–orbit coupling doesn't change the gap in r²SCAN on this structure, and so is taken not to change HSE06's."]}, "run_times": {"this_property": ["HSE06 single point with band energies (9 atoms, 48 k-points, bands at 5 k-points): 28 s on 16 vCPUs (Intel Xeon).", "r²SCAN single point, 2 runs (9 atoms): 5 s (48 k-points) and 25 s (160 k-points) on 4 vCPUs.", "r²SCAN single point with band energies (9 atoms, 48 k-points, bands at 108 k-points): 7 s on 16 vCPUs (Intel Xeon).", "r²SCAN single point with band energies (9 atoms, 48 k-points, bands at 10 k-points): 12 s on 4 vCPUs (Intel Xeon).", "r²SCAN+SOC single point with band energies (9 atoms, 48 k-points, with a search for the band edges over many further k-points): 27 s on 16 vCPUs (Intel Xeon).", "Together these used 19 vCPU-minutes.", "Of these, the runs added for a study of the band edges with spin–orbit coupling (methods run: r²SCAN, r²SCAN+SOC) used 12 vCPU-minutes.", "A calculation may also rest on runs that weren't added for it."]}}